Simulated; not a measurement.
{"formula": "Pd6SnSb2", "space_group": "P-62m", "property": "electric field gradients and quadrupole couplings", "method": {"name": "r²SCAN", "program": "our DFT code", "known_error": "In our tests on 74 crystals, 83 quadrupole couplings of various elements lay typically 10% from the measured ones, and within 25% four times in five, though small ones can be far off."}, "notes": ["The gradients are for atoms at rest. Vzz is the tensor's principal value of largest size. A coupling is the size of eQVzz/h, for the isotope's tabulated quadrupole moment Q (Stone, IAEA, INDC(NDS)-0833, 2021). A site's number counts its element's sites in the structure's order.", "Spin–orbit coupling is left out, which can move the gradients at and beside Sn and Sb. In our tests it moved some heavy elements' by next to nothing, and Bi's in Bi₂Se₃ by over half."], "caution": "Some of these results are doubtful; see the notes after them.", "structure": {"cell": {"a": 7.457, "c": 3.213}, "sites": [["Pd", "3f", 0.3712, 0, 0], ["Pd", "3g", 0.7051, 0, 0.5], ["Sn", "1a", 0, 0, 0], ["Sb", "2d", "1/3", "2/3", 0.5]], "relaxed_in": "r²SCAN", "starting_structure": "a calculated one from the Alexandria database"}, "values": {"sites": {"Pd1": {"Vzz_1e21_V_per_m2": 2.09, "asymmetry": 0.32, "isotope": "105Pd", "quadrupole_coupling_size_MHz": 33.4, "highest_NQR_line_MHz": 9.83}, "Pd2": {"Vzz_1e21_V_per_m2": 2.75, "asymmetry": 0.9, "isotope": "105Pd", "quadrupole_coupling_size_MHz": 43.9, "highest_NQR_line_MHz": 11.8}, "Sn": {"Vzz_1e21_V_per_m2": 12.0, "asymmetry": 0.0}, "Sb": {"Vzz_1e21_V_per_m2": 17.3, "asymmetry": 0.0, "Vzz_axis": "along c", "isotope": "121Sb", "quadrupole_coupling_size_MHz": 227, "highest_NQR_line_MHz": 68.2}}}, "ground_state": {"method": "r²SCAN", "program": "our DFT code", "energy_above_hull_meV_per_atom": 17, "magnetic_order": "none"}, "notes_on_the_results": {"notes": ["By Löwdin's projections, Sb's p orbital along the axis of Vzz holds 0.99 electrons, and the two across it 1.16 each on average. These counts move charge from anions to cations, so they compare only between sites with like neighbours, and to about 0.03 electron. In our tests an imbalance of under 0.2 electron followed the gradient poorly.", "The gradient at Pd1 and Pd2 is what is left of large parts that cancel. In our repeats of gradients over 0.3 × 10²¹ V/m² that passed our other checks, our DFT code's and VASP's sizes differed by over a quarter at 3 of 36 sites of Pd and 12 of 55 of Pt.", "At Pd1, Pd2 and Sn, a coarser mesh of k-points may change the gradient by up to a quarter, or by 0.04 × 10²¹ V/m² where it is small.", "Where the asymmetry is near 1, Vzz's sign and axis say little."]}, "run_times": {"this_property": ["Our DFT code, r²SCAN single point with electric field gradients (9 atoms, 3,025 k-points): 25 s on 16 vCPUs (AMD EPYC).", "Our DFT code, r²SCAN single point with electric field gradients (9 atoms, 1,620 k-points): 58 s on 4 vCPUs (AMD EPYC).", "Our DFT code, r²SCAN single point (9 atoms, 735 k-points): 33 s on 4 vCPUs (AMD EPYC).", "Together these used 13 vCPU-minutes."]}}